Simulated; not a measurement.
{"formula": "MgZnMn2O6", "space_group": "R3", "property": "band gap", "method": {"name": "HSE06, without phonons or spin–orbit coupling", "program": "dft", "known_error": "In our tests on 44 magnetic insulators of 3d metals, HSE06 missed the measured gap, mostly an edge of absorption, by 0.7 eV on average, and was usually too wide."}, "notes": ["The least direct gap is taken within one spin.", "HSE06's band edges were sought on its k-mesh, at points where the ground state's bands lie at or near their edges, and where its own levels pointed to a narrower gap. So a place that symmetry doesn't fix is usually taken from those bands, and is only rough.", "Excitations within a partly filled d shell can absorb light far below this gap.", "Coordinates of k are in the reciprocal axes of the conventional cell.", "The remaining notes are on the crystal's structure and ground state.", "r²SCAN+U can choose the wrong magnetic order, or give one to a crystal that really has none."], "values": {"band_gap_eV": 3.57, "gap_type": "indirect", "valence_top_at": "near k = (0.49, −0.13, 0.89)", "conduction_bottom_at": "near k = (0.2, 0.4, 1)", "least_direct_gap_eV": 3.62, "least_direct_gap_at": "near k = (0.58, −0.29, 0.98)", "sizes_of_the_largest_moments_within_atomic_spheres_μB": {"Mn": 2.65}}, "structure": {"cell": {"a": 4.949, "c": 13.756}, "sites": [["Mg", "3a", 0, 0, 0], ["Zn", "3a", 0, 0, 0.2746], ["Mn", "3a", 0, 0, 0.4817], ["Mn", "3a", 0, 0, 0.7991], ["O", "9b", 0.0165, 0.644, 0.0646], ["O", "9b", 0.0438, 0.3503, 0.5526]], "relaxed_in": "r²SCAN+U (U = 1.7 eV on Mn)", "starting_structure": "a guess, made by putting other elements into another crystal's structure, and relaxing or resizing it with learned potentials"}, "ground_state": {"method": "r²SCAN+U", "program": "dft", "energy_above_hull_meV_per_atom": 2, "band_gap_eV": 2.32, "magnetic_order": "ferromagnetic"}, "notes_on_the_results": {"notes": ["Both edges belong to the majority spin."]}, "run_times": {"this_property": ["HSE06 single point with band energies (10 atoms, 81 k-points, bands at 6 k-points, spin-polarised): 34 s on 16 vCPUs (AMD EPYC)."]}}